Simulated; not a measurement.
{"series": "Capture at the levels of v_Si in β-Si₃N₄", "what_changes": "the charge", "about": "These values are gathered from the members' own records, and the series may have further members that aren't given here. A pair of members is compared in the methods that have both. The methods disagree on it if two put it in opposite orders, each by more than any stated margin, and it's otherwise too close to tell if one is within that margin. Signs are counted likewise. A percentage is null where the mean size is within the margin. Agreement between methods doesn't show that they're right.", "quantities": [{"quantity": "the level above the valence band, in eV", "methods_and_checks": ["DFT, in supercells of 120 to 224 sites, with the screened hybrid HSE06, r²SCAN with 1/ε∞ of exact exchange (DD-r²SCAN), the middle-range hybrid HISS and plain r²SCAN. Each has its own band edges and its own curves, along the line between the two charges' minima. A small v is a vacancy. HSE06's levels passed their lab check, missing 55 measured ones, mostly in Si, Ge and GaN, by 0.13 eV on average (10% of the gap), while HISS's and r²SCAN's failed it. HSE06's differences within a host missed by 0.14 eV, nearly their own mean size, its only three in oxides were about 0.4 eV too shallow, and no gate oxide or silicon nitride was checked."], "members": [{"member": "(0/-1)", "note": "Its own record has further notes.", "HSE06": 1.21, "DD-r²SCAN": 1.83, "HISS": 1.75, "r²SCAN": 0.64}, {"member": "(-1/-2)", "note": "Its own record has further notes.", "HSE06": 1.68, "DD-r²SCAN": 2.31, "HISS": 2.23, "r²SCAN": 1.13}, {"member": "(-2/-3)", "note": "Its own record has further notes.", "HSE06": 3.04, "DD-r²SCAN": 3.24, "HISS": 3.4, "r²SCAN": 2.1}, {"member": "(-3/-4)", "note": "Its own record has further notes.", "HSE06": 3.36, "DD-r²SCAN": 3.97, "HISS": 3.88, "r²SCAN": 2.82}], "agreement": {"margin": 0.03, "all methods": {"on_each_member's_sign": {"disagree": 0}, "on_each_pair's_order": {"agree": 6, "disagree": 0}}, "DD-r²SCAN against HSE06": {"on_each_member's_sign": {"disagree": 0}, "on_each_pair's_order": {"agree": 6, "disagree": 0}, "mean_difference": 0.515, "mean_absolute_difference_as_percent_of_the_mean_size": 22.2, "mean_absolute_difference_in_changes_between_members_as_percent_of_their_mean_size": 16.6}, "HISS against HSE06": {"on_each_member's_sign": {"disagree": 0}, "on_each_pair's_order": {"agree": 6, "disagree": 0}, "mean_difference": 0.492, "mean_absolute_difference_as_percent_of_the_mean_size": 21.2, "mean_absolute_difference_in_changes_between_members_as_percent_of_their_mean_size": 7.6}, "r²SCAN against HSE06": {"on_each_member's_sign": {"disagree": 0}, "on_each_pair's_order": {"agree": 6, "disagree": 0}, "mean_difference": -0.65, "mean_absolute_difference_as_percent_of_the_mean_size": 28.0, "mean_absolute_difference_in_changes_between_members_as_percent_of_their_mean_size": 15.6}}}, {"quantity": "the mean of the two charges' relaxation energies, in eV", "methods_and_checks": ["DFT, in supercells of 120 to 224 sites, with the screened hybrid HSE06, r²SCAN with 1/ε∞ of exact exchange (DD-r²SCAN), the middle-range hybrid HISS and plain r²SCAN. Each has its own band edges and its own curves, along the line between the two charges' minima. A small v is a vacancy. These missed their lab check: 20 in HSE06, mostly in GaN, were too large by 0.17 eV on average (53% of their mean), as an offset and not a factor, though changes within a host were good to 28%."], "members": [{"member": "(0/-1)", "note": "Its own record has further notes. r²SCAN's rests on an extended curve.", "HSE06": 0.81, "DD-r²SCAN": 0.92, "HISS": 0.97, "r²SCAN": 0.58}, {"member": "(-1/-2)", "note": "Its own record has further notes. r²SCAN's rests on an extended curve.", "HSE06": 0.88, "DD-r²SCAN": 1.01, "HISS": 1.06, "r²SCAN": 0.67}, {"member": "(-2/-3)", "note": "Its own record has further notes.", "HSE06": 2.69, "DD-r²SCAN": 2.9, "HISS": 3.14, "r²SCAN": 2.3}, {"member": "(-3/-4)", "note": "Its own record has further notes.", "HSE06": 0.83, "DD-r²SCAN": 0.89, "HISS": 0.94, "r²SCAN": 0.73}], "agreement": {"margin": 0.03, "all methods": {"on_each_member's_sign": {"disagree": 0}}, "DD-r²SCAN against HSE06": {"on_each_member's_sign": {"disagree": 0}, "on_each_pair's_order": {"agree": 5, "disagree": 0}, "mean_difference": 0.128, "mean_absolute_difference_as_percent_of_the_mean_size": 9.8, "mean_absolute_difference_in_changes_between_members_as_percent_of_their_mean_size": 8.3}, "HISS against HSE06": {"on_each_member's_sign": {"disagree": 0}, "on_each_pair's_order": {"agree": 5, "disagree": 0}, "mean_difference": 0.225, "mean_absolute_difference_as_percent_of_the_mean_size": 17.3, "mean_absolute_difference_in_changes_between_members_as_percent_of_their_mean_size": 18.3}, "r²SCAN against HSE06": {"on_each_member's_sign": {"disagree": 0}, "mean_difference": -0.233, "mean_absolute_difference_as_percent_of_the_mean_size": 17.9, "mean_absolute_difference_in_changes_between_members_as_percent_of_their_mean_size": 15.6}}}, {"quantity": "the classical barrier to capturing an electron, in eV, where the level is in the gap and the curves give one under 2.5", "methods_and_checks": ["DFT, in supercells of 120 to 224 sites, with the screened hybrid HSE06, r²SCAN with 1/ε∞ of exact exchange (DD-r²SCAN), the middle-range hybrid HISS and plain r²SCAN. Each has its own band edges and its own curves, along the line between the two charges' minima. A small v is a vacancy. These missed their lab check: half of 16 in HSE06 were 0.12 to 2.3 eV where the measured activation energy is under 0.09, so a high one doesn't show that the real capture is slow."], "members": [{"member": "(0/-1)", "note": "Its own record has further notes. HSE06's is over 2.5."}, {"member": "(-1/-2)", "note": "Its own record has further notes. r²SCAN's rests on an extended curve."}, {"member": "(-2/-3)", "note": "Its own record has further notes. In DD-r²SCAN the carrier moves to other atoms on the way to the conduction band, and the curves follow it.", "HSE06": 0.03, "DD-r²SCAN": 0.03, "HISS": 0.02, "r²SCAN": 0.01}, {"member": "(-3/-4)", "note": "Its own record has further notes."}]}, {"quantity": "the classical barrier to capturing a hole, in eV, where the level is in the gap and the curves give one under 2.5", "methods_and_checks": ["DFT, in supercells of 120 to 224 sites, with the screened hybrid HSE06, r²SCAN with 1/ε∞ of exact exchange (DD-r²SCAN), the middle-range hybrid HISS and plain r²SCAN. Each has its own band edges and its own curves, along the line between the two charges' minima. A small v is a vacancy. These missed their lab check: half of 16 in HSE06 were 0.12 to 2.3 eV where the measured activation energy is under 0.09, so a high one doesn't show that the real capture is slow."], "members": [{"member": "(0/-1)", "note": "Its own record has further notes. HSE06's, DD-r²SCAN's and r²SCAN's rest on an extended curve.", "HSE06": 0.07, "r²SCAN": 0.0}, {"member": "(-1/-2)", "note": "Its own record has further notes. HSE06's is 0.2 to 0.3, by where the extension begins. DD-r²SCAN's and HISS's rest on an extended curve."}, {"member": "(-2/-3)", "note": "Its own record has further notes. HSE06's is not found, as the level stops moving."}, {"member": "(-3/-4)", "note": "Its own record has further notes. HSE06's is over 2.5."}]}]}